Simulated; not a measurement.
{"formula": "Sc8NiGa2", "space_group": "C2/m", "property": "Bader charges", "method": {"name": "r²SCAN, with Bader's analysis of the density", "program": "our DFT code", "known_error": "In our tests on over 100 crystals, our DFT code's and VASP's mean charges of an element differed by 0.01 e in the median, and by about 0.3 e at most, in perchlorates, where our DFT code's match a calculation with all the electrons."}, "notes": ["Sites are numbered by element in the order of the structure's list, and are given only where an element's atoms differ by 0.05 e or more.", "A Bader charge is not an oxidation state: in a salt it's usually smaller, and in an alloy it also counts how the atoms share the space.", "Our own script averages the atoms' charges, and gives any maximum of the density on a bond between two like atoms of a non-metal or metalloid to those atoms.", "Electrons between the atoms, as in an electride, count as an atom's unless the density has a maximum there.", "The remaining notes are on the crystal's structure and ground state.", "r²SCAN can give a metal moments that are too large, or that the real one lacks, and can choose the wrong order."], "caution": "The crystal's structure or ground state is in some doubt; see the notes after the results.", "structure": {"cell": {"a": 17.046, "b": 4.584, "c": 6.106, "beta": 104.74}, "sites": [["Sc", "4i", 0.0897, 0, 0.4579], ["Sc", "4i", 0.1512, 0, 0.982], ["Sc", "4i", 0.2893, 0, 0.6854], ["Sc", "4i", 0.4784, 0, 0.2158], ["Ni", "2a", 0, 0, 0], ["Ga", "4i", 0.3166, 0, 0.2528]], "relaxed_in": "r²SCAN", "starting_structure": "a calculated one from the Alexandria database"}, "values": {"mean_charges_e": {"Sc": 1.05, "Ni": -3.12, "Ga": -2.64}, "charges_of_unlike_sites_e": {"Sc1": 1.05, "Sc2": 1.11, "Sc3": 1.15, "Sc4": 0.89}, "mean_basin_volumes_Å3": {"Sc": 15.8, "Ni": 34.8, "Ga": 35.0}}, "ground_state": {"method": "r²SCAN", "program": "our DFT code", "energy_above_hull_meV_per_atom": 86, "magnetic_order": "antiferromagnetic"}, "notes_on_the_results": {"notes": ["The remaining notes are on the crystal's structure and ground state.", "Against the structure on which the magnetic orders were first compared, the lowest one's relaxation strains the crystal by up to 1.3% and shifts atoms by up to 0.06 Å."]}, "run_times": {"this_property": ["Our DFT code, r²SCAN single point with Bader charges (22 atoms, 196 k-points, spin-polarised): 2.2 min on 16 vCPUs (AMD EPYC)."]}}